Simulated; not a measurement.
{"formula": "Sr4Th3ZrN8", "space_group": "R-3m", "property": "Bader charges", "method": {"name": "r²SCAN, with Bader's analysis of the density", "program": "our DFT code", "known_error": "In our tests on over 100 crystals, our DFT code's and VASP's mean charges of an element differed by 0.01 e in the median, and by about 0.3 e at most, in perchlorates, where our DFT code's match a calculation with all the electrons."}, "notes": ["A Bader charge is not an oxidation state: in a salt it's usually smaller, and in an alloy it also counts how the atoms share the space.", "Our own script averages the atoms' charges, and gives any maximum of the density on a bond between two like atoms of a non-metal or metalloid to those atoms.", "The values leave out spin–orbit coupling.", "The remaining notes are on the crystal's structure and ground state.", "With spin–orbit coupling a gap in r²SCAN is usually too narrow, so it needn't be nearer the real one than the gap without."], "structure": {"cell": {"a": 7.282, "c": 18.12}, "sites": [["Sr", "3a", 0, 0, 0], ["Sr", "9e", 0.5, 0, 0], ["Th", "9d", 0.5, 0, 0.5], ["Zr", "3b", 0, 0, 0.5], ["N", "6c", 0, 0, 0.2371], ["N", "18h", 0.1591, 0.8409, 0.5688]], "relaxed_in": "r²SCAN", "starting_structure": "a calculated one from the Alexandria database"}, "values": {"mean_charges_e": {"Sr": 1.43, "Th": 2.33, "Zr": 2.29, "N": -1.88}, "mean_basin_volumes_Å3": {"Sr": 17.6, "Th": 19.0, "Zr": 12.4, "N": 17.2}}, "ground_state": {"method": "r²SCAN", "program": "our DFT code", "energy_above_hull_meV_per_atom": 38, "magnetic_order": "none"}, "notes_on_the_results": {"notes": ["The remaining notes are on the crystal's structure and ground state.", "At its size, the gap in r²SCAN is typically 20 to 40% too narrow, by our tests, and can be under half the real one."]}, "run_times": {"this_property": ["Our DFT code, r²SCAN single point with Bader charges (16 atoms, 5×5×5 k-mesh): 25 s on 4 vCPUs (Intel Xeon)."]}}